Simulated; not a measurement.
{"property": "core-level binding energies and their shifts (XPS)", "surface": "α-cristobalite SiO₂(101) with 4.9 single silanols per nm²", "species": "What this step leaves on the surface.", "step": "Inhibitor's displacement, on α-cristobalite SiO₂(101) with 4.9 single silanols per nm²: first SiMe₃(NMe₂) binds at O–H and loses NMe₂ as HNMe₂; and in this step MoO₂Cl₂ displaces the grafted silyl group, which leaves with Cl", "equation": "O–SiMe₃* + MoO₂Cl₂ → O–MoO₂Cl* + SiMe₃Cl", "notation": "A star marks what is bound to the surface. The atoms before a grafted atom count the surface's hydrogens that its ligands have taken, and it may be bonded to more. Me is methyl and NMe₂ is dimethylamido.", "molecules": ["SiMe₃(NMe₂), (dimethylamino)trimethylsilane (DMATMS)", "MoO₂Cl₂, dichlorodioxomolybdenum"], "structure_from": "r²SCAN+rVV10 in our DFT code relaxed it, after a search with a learned potential. In that functional the step's energy is +0.17 eV, where a negative one is downhill. That doesn't show that the step occurs, and the product may have lower forms.", "slab": "The slab was cut from the bulk crystal, with two sheets of tetrahedra. Its lowest layers are held at the bulk's places, and their cut bonds are capped with H. Its top was annealed with the learned potential PET-MAD-S 1.6, and r²SCAN+rVV10 then chose among several forms. Here its cell has 66 O, 32 Si, 15 H, Mo and Cl in all, on 1.63 nm², which makes 0.61 of the added species per nm².", "definition": "A binding energy is the energy that takes one electron out of that atom's core shell, with the other electrons relaxed and the nuclei held, as in the main line of an X-ray photoelectron spectrum (XPS). It counts from the clean face's vacuum level, with the substrate's own lines held where they are on the clean face, as spectra are aligned in practice. A measured spectrum counts from the sample's Fermi level, and so lies several eV lower, so it's the distances between the lines here, the substrate's included, that compare with one. A shift is this line less the other, so that a positive one is a higher binding energy. Its initial-state part is the change in the depth of the shell's Kohn–Sham level without a hole, and its final-state part is the rest, which is negative where the hole is better screened. Satellites, multiplets and vibrations are left out.", "method": "Plane-wave PAW DFT in VASP 6.6.1, in r²SCAN, HSE06 and PBEsol, all on that one structure, with a cutoff of 450 eV, real-space projectors, Gaussian smearing of 0.05 eV, the Γ point, and the Coulomb kernel cut off across the vacuum. The PAW files are O, Si_GW, H, Mo_sv and Cl_GW. Each energy is the difference of two self-consistent total energies, with and without the hole (ΔSCF). The hole is spherical and has no spin, and the rest of the core is frozen. The runs have no spin. The electron leaves the slab. Our own classical correction turns the thin slab, with a hole in every cell, into a thick solid with one hole. It treats the hole as a charge in a layered dielectric (after Komsa and Pasquarello, Phys. Rev. Lett. 110, 095505, 2013), whose permittivity is the slab's own answer to a field in r²SCAN. With a hole the bands' fillings are held, with few or no empty bands, so VASP's warnings of too few bands and of their order are expected. The energy is minimised until a step gains under 3 meV, or for at most 16 steps (twice, if those still gain over 30), in PBEsol from the ground state's orbitals, and then in each other functional from the last one's. That aims at the state which grows out of the ground state, though where the hole pulls an empty level down, electrons can drift into it. Charges are Bader's, from critic2, and count the hole's own. They're only a rough guide to a shift, since a hole makes its atom's basin swell, and the border between two atoms of one element moves easily. So a species' gain of Bader electrons overstates what the hole draws from the slab, most of all where its atom is bonded to the surface. A bond here is a distance within about 0.4 Å of the sum of two covalent radii.", "scale": "", "known_errors": "Our lab check was on OH, water and small molecules on oxides, half of them on TiO₂. r²SCAN missed 14 measured shifts between two lines of one element in one sample by 0.30 eV on average, or 11% of their mean size (HSE06 by 0.31 eV and PBEsol by 0.29 eV), and by 1.1 at most, and had the right sign in 14 of the 14 of 0.2 eV or more. It missed 4 distances between lines of unlike elements by 0.34 eV on average, or 0.16% (HSE06 by 0.26 eV and PBEsol by 0.53 eV), and by 0.5 at most. That met our own marks. It had no case like this one, with such a species on this sort of substrate, so these values' errors may be larger. A transition metal's own line in a compound is less sure: r²SCAN missed 6 measured shifts of Ti, Cr, Fe and Co between gases by 0.45 eV on average, or 18% (HSE06 by 0.30 eV). The scale of Mo is set in a metallic crystal, and carries over to other materials less well. On such scales r²SCAN's binding energies of gases were off from measurements by -0.1 to +0.1 eV for Sn, -1.2 to -0.3 eV for Ti, -1.1 to -0.3 eV for Cr, +0.3 to +0.4 eV for Fe and +0.2 to +0.9 eV for Co (at most 0.3%), and no other element was tested. A distance between such a line and another element's has that error too, and shifts between like compounds should be surer. On the molecules by which we chose the PAW files, r²SCAN's shifts differed on average from those of all-electron PySCF, whose whole core relaxes, by 0.17 eV for Mo (3%; 4 molecules; 0.04 eV in the final-state part alone), 0.09 eV for Cl (3%; 7 molecules; 0.03 eV in the final-state part alone), 0.03 eV for O (2%; 8 molecules; 0.05 eV in the final-state part alone) and 0.18 eV for Si (7%; 6 molecules; 0.11 eV in the final-state part alone). In tests on a few insulators and semiconductors, a line moved by 0.03 eV on average and 0.16 at most with the holes twice as far apart, at the same coverage (21 holes, in PBEsol); by 0.03 eV on average and 0.10 at most with a thicker slab (9 holes, in PBEsol); by 0.01 eV on average and 0.08 at most with a finer k-mesh (15 holes, in PBEsol); by 0.03 eV on average and 0.13 at most with a cutoff of 600 eV and exact projectors (9 holes, in r²SCAN). Between our thin slabs of one compound, the distance of the substrate's own lines from each other varies by up to about 0.4 eV (0.7 in SrTiO₃). No shift of a surface species from a free molecule was checked against measurements, and such a one also has the error of the face's vacuum level. The lines are for this coverage, and include the field of the species in the other cells. In three PBEsol tests outside metals, a quarter of the coverage moved a line by 0.14 to 0.37 eV, or 14 to 27% of the species' change to the vacuum level. A line also depends on its structure: bonds 0.02 Å shorter moved one molecule's Hf 4f by 0.22 eV.", "substrate": {"about": "Its own lines are of a hole on one atom near the clean slab's middle, which is only 4 Å under its outermost atoms, moved by their initial-state shifts to the mean of that element's atoms there.", "binding_energy_eV": {"Si 2p3/2": {"r²SCAN": 108.64, "HSE06": 108.69, "PBEsol": 108.4}, "O 1s": {"r²SCAN": 537.97, "HSE06": 537.95, "PBEsol": 537.94}}, "electronic_permittivity_in_the_slab's_middle_in_r²SCAN": 2.2, "change_of_the_vacuum_level_from_the_clean_face's_in_r²SCAN_eV": 0.16}, "lines": [{"line": "Mo 3d5/2", "atom": "Mo1", "which_is": "Mo in ClMoO2, bonded to 2 O and Cl, and to O of the surface", "atoms_like_it_with_itself": 1, "bond_lengths_ang": {"O": [1.67, 1.7], "Cl": [2.28], "surface O": [1.86]}, "height_over_the_clean_face's_outermost_heavy_atom_ang": 1.4, "doubt": "Its energy was slow to settle, probably as electrons drifted into a level that the hole pulls down. So every functional's value may include some or all of that transfer, and a measured line may be split, or lie higher. The functionals differ by over 1 eV, which is far more than usual.", "binding_energy_eV": {"r²SCAN": 238.87, "HSE06": 239.63, "PBEsol": 238.35}, "shifts": [{"from": "free MoO2Cl2's Mo bonded to 2 O and 2 Cl", "eV": {"r²SCAN": -0.75, "HSE06": -0.64, "PBEsol": -0.79}, "initial-state_part_in_r²SCAN_eV": 0.02, "final-state_part_in_r²SCAN_eV": -0.77}], "in_r²SCAN": {"bader_charge_without_and_with_the_hole_e": [2.59, 2.34], "species'_gain_of_bader_electrons_with_the_hole": 0.38, "correction_for_the_hole's_images_already_included_eV": 2.18}}, {"line": "Cl 2p3/2", "atom": "Cl2", "which_is": "Cl in ClMoO2, bonded to Mo", "atoms_like_it_with_itself": 1, "bond_lengths_ang": {"Mo": [2.28]}, "height_over_the_clean_face's_outermost_heavy_atom_ang": 2.5, "binding_energy_eV": {"r²SCAN": 205.49, "HSE06": 205.56, "PBEsol": 205.49}, "shifts": [{"from": "free MoO2Cl2's Cl bonded to Mo", "eV": {"r²SCAN": -1.06, "HSE06": -1.03, "PBEsol": -1.08}, "initial-state_part_in_r²SCAN_eV": -0.4, "final-state_part_in_r²SCAN_eV": -0.66}], "in_r²SCAN": {"bader_charge_without_and_with_the_hole_e": [-0.5, 0.14], "species'_gain_of_bader_electrons_with_the_hole": 0.19, "correction_for_the_hole's_images_already_included_eV": 2.26}}, {"line": "O 1s", "atom": "O3", "which_is": "O in ClMoO2, bonded to Mo", "atoms_like_it_with_itself": 2, "bond_lengths_ang": {"Mo": [1.7]}, "hydrogen_bonds": ["accepted from O, 1.84 Å from the H"], "height_over_the_clean_face's_outermost_heavy_atom_ang": 1.4, "binding_energy_eV": {"r²SCAN": 537.22, "HSE06": 537.28, "PBEsol": 537.28}, "shifts": [{"from": "the substrate's own line", "eV": {"r²SCAN": -0.75, "HSE06": -0.67, "PBEsol": -0.66}, "initial-state_part_in_r²SCAN_eV": 0.6, "final-state_part_in_r²SCAN_eV": -1.35}, {"from": "free MoO2Cl2's O bonded to Mo", "eV": {"r²SCAN": -1.17, "HSE06": -1.16, "PBEsol": -1.19}, "initial-state_part_in_r²SCAN_eV": -0.44, "final-state_part_in_r²SCAN_eV": -0.73}], "in_r²SCAN": {"bader_charge_without_and_with_the_hole_e": [-0.83, -0.53], "species'_gain_of_bader_electrons_with_the_hole": 0.26, "range_of_the_like_atoms'_initial-state_shifts_from_this_one_eV": [0.0, 0.14], "correction_for_the_hole's_images_already_included_eV": 2.2}}, {"line": "O 1s", "atom": "O4", "which_is": "surface O bonded to Si, and to Mo of the species", "atoms_like_it_with_itself": 1, "bond_lengths_ang": {"Si": [1.63], "species Mo": [1.86]}, "height_over_the_clean_face's_outermost_heavy_atom_ang": -0.3, "binding_energy_eV": {"r²SCAN": 537.8, "HSE06": 537.8, "PBEsol": 537.82}, "shifts": [{"from": "the substrate's own line", "eV": {"r²SCAN": -0.17, "HSE06": -0.16, "PBEsol": -0.12}, "initial-state_part_in_r²SCAN_eV": 0.63, "final-state_part_in_r²SCAN_eV": -0.8}], "in_r²SCAN": {"bader_charge_without_and_with_the_hole_e": [-1.35, -0.8], "correction_for_the_hole's_images_already_included_eV": 2.1}}], "agreement_of_the_functionals": {"shifts_whose_sign_they_agree_on": 5, "shifts_whose_sign_they_disagree_on": 0, "their_mean_span": "0.07 eV, or 9% of the shifts' mean size"}, "clean_face's_top_atoms'_binding_energies_in_r²SCAN_eV": ["O bonded to H and Si, 0.3 Å deep: 538.52", "O bonded to 2 Si, 1.3 Å deep: 538.13", "O bonded to 2 Si, 1.9 Å deep: 538.04", "O bonded to 2 Si, 2.9 Å deep: 537.98"], "structure": {"about": "In Å, with z along the outward normal. The atoms with lines are numbered, and the rest of the species and the slab's nearest atoms follow.", "cell_ang": [[12.857, 0.0, 0.0], [-2.052, 12.692, 0.0], [0.0, 0.0, 21.0]], "atoms": ["Mo1 0.00 0.00 0.00", "Cl2 1.33 -1.47 1.12", "O3 0.53 1.61 -0.01", "O4 -0.67 -0.52 -1.66", "O -1.37 0.03 0.97", "Si -1.00 -1.05 -3.16", "H -0.63 2.83 -0.74", "O -0.20 -2.43 -3.33", "O -0.50 0.07 -4.20", "O -2.56 -1.38 -3.38", "O 2.40 -0.09 -1.35", "O -1.33 3.23 -1.27", "H 2.85 -0.92 -1.15", "O 1.47 1.52 -3.13", "Si 0.28 1.50 -4.22", "H 2.55 -3.89 -0.92"]}, "run_times": ["the ground state of a slab in VASP, in PBEsol and then r²SCAN and then HSE06, with its answer to a field (115 atoms): 1,626 s on 16 vCPUs (AMD EPYC).", "a core hole of a slab in VASP, in PBEsol and then r²SCAN and then HSE06, 4 runs (115 atoms): 825 to 1,149 s each on 16 vCPUs (AMD EPYC, Intel Xeon)."]}